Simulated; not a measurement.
{"formula": "Gd4C2Cl3", "space_group": "Pnma", "property": "Mössbauer parameters", "of": {"nucleus": "155Gd"}, "method": {"name": "r²SCAN", "program": "dft", "known_error": "In our tests its isomer shifts missed 17 measured ones by 0.02 mm/s on average, of a range of 0.7."}, "notes": ["The parameters are for atoms at rest. Velocities are for the γ ray of 86.5 keV. The coupling is eQVzz, for the ground level's tabulated quadrupole moment Q of +1270 mb (Stone, IAEA, INDC(NDS)-0833, 2021). A site's number counts its element's sites in the structure's order.", "The isomer shift is against a source in SmPd₃, from the density at the nucleus by a straight line that is fitted to the measured shifts of 17 sites. Thirteen of those sites are in closely related silicides, and none is in an oxide. In our tests on three metals, Vzz was 0.4 to 1.6 times the measured one.", "Spin–orbit coupling is left out, which can move the gradients at and beside Gd. In our tests it moved some heavy elements' by next to nothing, and Bi's in Bi₂Se₃ by over half.", "The gradients are those of the magnetic state, whose order, uneven filling of the orbitals or slight distortion can give a site a gradient or an asymmetry that the structure's symmetry forbids.", "The remaining notes are on the crystal's structure and ground state.", "Without a U, r²SCAN can turn an insulating oxide or halide with moments into a metal.", "r²SCAN can choose the wrong magnetic order in a metal."], "caution": "The crystal's structure or ground state is in some doubt; see the notes after the results.", "structure": {"cell": {"a": 10.66, "b": 3.691, "c": 19.867}, "sites": [["Gd", "4c", 0.1014, 0.25, 0.1672], ["Gd", "4c", 0.1246, 0.25, 0.3357], ["Gd", "4c", 0.1369, 0.25, 0.7562], ["Gd", "4c", 0.1393, 0.25, 0.9275], ["C", "4c", 0.3644, 0.25, 0.3488], ["C", "4c", 0.3874, 0.25, 0.7494], ["Cl", "4c", 0.3616, 0.25, 0.1452], ["Cl", "4c", 0.3782, 0.25, 0.5471], ["Cl", "4c", 0.3881, 0.25, 0.9452]], "relaxed_in": "r²SCAN", "starting_structure": "a calculated one from the Materials Project"}, "values": {"sites": {"Gd1": {"isomer_shift_mm_per_s": 0.38, "quadrupole_coupling_mm_per_s": 4.4, "Vzz_1e21_V_per_m2": 10.0, "asymmetry": 0.49, "Vzz_axis": "at 53° to its shortest bond (to C)"}, "Gd2": {"isomer_shift_mm_per_s": 0.43, "quadrupole_coupling_mm_per_s": 2.89, "Vzz_1e21_V_per_m2": 6.58, "asymmetry": 0.08, "Vzz_axis": "at 75° to its shortest bond (to C)"}, "Gd3": {"isomer_shift_mm_per_s": 0.46, "quadrupole_coupling_mm_per_s": -6.18, "Vzz_1e21_V_per_m2": -14.0, "asymmetry": 0.11, "Vzz_axis": "along a (towards a neighbouring C)"}, "Gd4": {"isomer_shift_mm_per_s": 0.42, "quadrupole_coupling_mm_per_s": -3.94, "Vzz_1e21_V_per_m2": -8.94, "asymmetry": 0.57, "Vzz_axis": "along b"}}, "mean_isomer_shift_mm_per_s": 0.42}, "ground_state": {"method": "r²SCAN", "program": "dft", "energy_above_hull_meV_per_atom": 0, "magnetic_order": "antiferromagnetic", "kind_of_order_is_decided_in_this_method": false}, "notes_on_the_results": {"notes": ["No hyperfine field is given, since in our tests at Eu and Gd its contact part was 3 to 8 times the whole measured field.", "The remaining notes are on the crystal's structure and ground state.", "The magnetic order is undecided, since the lowest states are too close to rank with confidence."]}, "run_times": {"this_property": ["r²SCAN single point with electric field gradients, 2 runs (36 atoms, spin-polarised): 7.1 min (84 k-points) and 11 min (132 k-points) on 16 vCPUs (AMD EPYC)."]}}